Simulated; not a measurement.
{"formula": "MgTi2O4", "space_group": "P1", "property": "Bader charges", "method": {"name": "r²SCAN+U (U = 1.4 eV on Ti), with Bader's analysis of the density", "program": "our DFT code", "known_error": "In our tests on over 100 crystals, our DFT code's and VASP's mean charges of an element differed by 0.01 e in the median, and by about 0.3 e at most, in perchlorates, where our DFT code's match a calculation with all the electrons."}, "notes": ["Sites are numbered by element in the order of the structure's list, and are given only where an element's atoms differ by 0.05 e or more.", "A Bader charge is not an oxidation state: in a salt it's usually smaller, and in an alloy it also counts how the atoms share the space.", "Our own script averages the atoms' charges, and gives any maximum of the density on a bond between two like atoms of a non-metal or metalloid to those atoms.", "The remaining notes are on the crystal's structure and ground state.", "r²SCAN+U can choose the wrong magnetic order, or give one to a crystal that really has none.", "A U can give moments to a compound with one d electron that really has none, as it does the metal SrVO₃, and VO₂, whose ions really pair.", "With a U, an order of the d orbitals can distort a crystal far more than it really does."], "caution": "The crystal's structure or ground state is in some doubt; see the notes after the results.", "values": {"mean_charges_e": {"Mg": 1.75, "Ti": 2.03, "O": -1.45}, "charges_of_unlike_sites_e": {"O1": -1.45, "O2": -1.5, "O3": -1.5, "O4": -1.46, "O5": -1.45, "O6": -1.43, "O7": -1.46, "O8": -1.39, "O9": -1.5, "O10": -1.45, "O11": -1.45, "O12": -1.43, "O13": -1.43, "O14": -1.46, "O15": -1.46, "O16": -1.39, "O17": -1.49, "O18": -1.49, "O19": -1.5, "O20": -1.43, "O21": -1.42, "O22": -1.43, "O23": -1.46, "O24": -1.45}, "mean_basin_volumes_Å3": {"Mg": 5.0, "Ti": 8.3, "O": 14.1}}, "structure": {"cell": {"a": 5.991, "b": 6.038, "c": 14.913, "alpha": 90.61, "beta": 90.02, "gamma": 119.53}, "sites": [["Mg", "1a", 0, 0, 0], ["Mg", "1a", 0.0012, 0.0057, 0.6242], ["Mg", "1a", 0.3319, 0.6663, 0.9587], ["Mg", "1a", 0.6623, 0.3349, 0.2942], ["Mg", "1a", 0.6664, 0.3395, 0.6676], ["Mg", "1a", 0.9983, 0.0063, 0.3778], ["Ti", "1a", 0.1626, 0.8267, 0.1694], ["Ti", "1a", 0.1635, 0.3302, 0.1688], ["Ti", "1a", 0.3259, 0.167, 0.8351], ["Ti", "1a", 0.3303, 0.6734, 0.3362], ["Ti", "1a", 0.3316, 0.6692, 0.7108], ["Ti", "1a", 0.501, 0.5046, 0.5025], ["Ti", "1a", 0.5079, 0.0158, 0.5033], ["Ti", "1a", 0.6629, 0.3311, 0.043], ["Ti", "1a", 0.6651, 0.8348, 0.1678], ["Ti", "1a", 0.8315, 0.1626, 0.8357], ["Ti", "1a", 0.8379, 0.6763, 0.8357], ["Ti", "1a", 0.9935, 0.5035, 0.5033], ["O", "1a", 0.0163, 0.5205, 0.2459], ["O", "1a", 0.1468, 0.8373, 0.9121], ["O", "1a", 0.1633, 0.31, 0.9144], ["O", "1a", 0.1684, 0.3651, 0.4222], ["O", "1a", 0.1896, 0.8309, 0.4201], ["O", "1a", 0.3129, 0.1427, 0.0903], ["O", "1a", 0.3347, 0.6623, 0.0919], ["O", "1a", 0.3367, 0.6827, 0.5812], ["O", "1a", 0.3563, 0.2001, 0.5795], ["O", "1a", 0.4728, 0.509, 0.2492], ["O", "1a", 0.495, 0.98, 0.2477], ["O", "1a", 0.5011, 0.0253, 0.7534], ["O", "1a", 0.5141, 0.4993, 0.7579], ["O", "1a", 0.6414, 0.8156, 0.4231], ["O", "1a", 0.6637, 0.3372, 0.4247], ["O", "1a", 0.6676, 0.3421, 0.9132], ["O", "1a", 0.6875, 0.8616, 0.9127], ["O", "1a", 0.8138, 0.1755, 0.5799], ["O", "1a", 0.8329, 0.6494, 0.5812], ["O", "1a", 0.8344, 0.6856, 0.0853], ["O", "1a", 0.8484, 0.1632, 0.0902], ["O", "1a", 0.9798, 0.4792, 0.7575], ["O", "1a", 0.9957, 0.0005, 0.2445], ["O", "1a", 0.9964, 0.9985, 0.7571]], "relaxed_in": "r²SCAN+U (U = 1.4 eV on Ti)", "starting_structure": "a calculated one from the Materials Project"}, "ground_state": {"method": "r²SCAN+U", "program": "our DFT code", "energy_above_hull_meV_per_atom": 23, "magnetic_order": "ferrimagnetic", "kind_of_order_is_decided_in_this_method": false}, "notes_on_the_results": {"notes": ["The remaining notes are on the crystal's structure and ground state.", "The crystal's relaxation began in space group P3m1 with 42 atoms in the primitive cell, and didn't keep that symmetry.", "The crystal lies 23 meV per atom above another structure of this formula, one from the Materials Project in space group P4_1.", "The magnetic order is undecided, since the lowest states are too close to rank with confidence."]}, "run_times": {"this_property": ["Our DFT code, r²SCAN+U single point with Bader charges (42 atoms, 96 k-points, spin-polarised): 5.0 min on 16 vCPUs (AMD EPYC)."]}}